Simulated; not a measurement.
{"formula": "CuFe2S3", "space_group": "Pnma", "property": "the elastic constants, and the bulk, shear and Young's moduli", "method": {"name": "small strains, starting from the crystal as relaxed in revTPSS", "program": "VASP 6.6.1", "run_in": "revTPSS", "as_run": ["VASP strained the relaxed crystal, in revTPSS."], "in_general": "The cell is strained slightly along each independent direction, its atoms are relaxed, and the elastic constants are read from the stresses, in the ground state's own method and magnetic order. The moduli are Hill's means for a dense polycrystal at 0 K. They say how a perfect crystal gives at first, and nothing of when it yields or breaks. Our DFT code, VASP or ABINIT gives the forces and stresses, and our own scripts fit the constants to them. Outside our DFT code they also relax the atoms, and they correct VASP's stress for its cutoff."}, "notes": ["VASP strained the relaxed crystal, in revTPSS."], "structure": {"cell": {"a": 6.205, "b": 10.862, "c": 6.32}, "sites": [["Cu", "4c", 0.109, 0.25, 0.0733], ["Fe", "8d", 0.1236, 0.0856, 0.5815], ["S", "4c", 0.2448, 0.25, 0.4076], ["S", "8d", 0.2408, 0.5828, 0.4073]], "relaxed_in": "revTPSS", "starting_structure": "a measured one from the Crystallography Open Database"}, "values": {"bulk_modulus_in_GPa": null, "shear_modulus_in_GPa": null, "Young's_modulus_in_GPa": null}, "notes_on_the_results": {"notes": ["Stiffness: no result. A strained cell's calculation didn't finish."]}, "run_times": {"this_calculation": ["The learned potential PET-OMat, finite-difference Hessian to precondition DFT's relaxation (24 atoms): 16 s on 4 vCPUs (AMD EPYC).", "VASP, revTPSS relaxation in a fixed cell for the elastic constants, unfinished (24 atoms, 540 k-points, spin-polarised): 5.0 h on 32 vCPUs (AMD EPYC).", "Together these used 160 vCPU-hours."]}}